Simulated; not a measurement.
{"formula": "BaZnOS", "space_group": "Cmcm", "property": "an insulator's band gap by Slater's half-occupation idea, a semilocal stand-in for GW", "method": {"name": "the DFT-1/2 method, starting from the crystal as relaxed in r²SCAN", "program": "VASP 6.6.1; Quantum ESPRESSO 7.5 for the free atoms' tabulated potentials", "run_in": "PBEsol-1/2", "in_general": "Ferreira, Marques and Teles's method (2008) adds to PBEsol the change in an atom's potential on losing half an electron, cut off to give the widest gap. It is self-consistent, without spin–orbit coupling. Against Tran and Blaha's measured gaps (2017), ours average 0.3 eV too wide for 32 semiconductors (at worst 1.0), and too narrow for five wide-gap oxides (0.5), seven wide-gap halides (1.0), and copper(I) oxide and halides (0.9). Quantum ESPRESSO's atomic code gives that change in the potential, and VASP the levels. Our own scripts trim the change, add it to the PAW data, choose the shells and radii, and find the band edges.", "caveats": ["Its base functional and its rule for d shells were kept here partly because the alternatives overshot measured gaps further, and this crystal may have been among those compared."]}, "caution": "Some of these results are doubtful; see the notes after them.", "values": {"band_gap_in_PBEsol-1/2_in_eV": 3.81, "excess_of_the_least_direct_gap_over_the_band_gap_in_PBEsol-1/2_in_eV": 0}, "structure": {"cell": {"a": 3.954, "b": 12.904, "c": 6.124}, "sites": [["Ba", "4c", 0, 0.3926, 0.25], ["Zn", "4c", 0, 0.0971, 0.25], ["O", "4a", 0, 0, 0], ["S", "4c", 0, 0.6918, 0.25]], "relaxed_in": "r²SCAN", "starting_structure": "a measured one from the Crystallography Open Database"}, "notes_on_the_results": {"notes": ["Band gap in PBEsol-1/2, by VASP, on the structure that r²SCAN gave: 3.81 eV, direct, at Γ.", "In plain PBEsol, the valence top's projection on the atoms' orbitals is 54% S p, 31% O p and 12% Zn d. Half an electron was taken from each of S 3p and O 2p.", "The radii were scanned on a coarser k-mesh, where plain PBEsol gives a gap of 2.20 eV. With S 3p's potential cut off at 1.61, 1.88 and 2.20 Å, the gap is 3.64, 3.81 and 3.64 eV, against 2.63 without it, so 1.88 Å was taken. With O 2p's potential cut off at 1.21, 1.41 and 1.65 Å, the gap is 3.74, 3.81 and 3.73 eV, against 2.86 without it, so 1.41 Å was taken.", "With the correction, Zn 3d holds 22% of the top on that mesh, short of the quarter from which a shell is corrected. Correcting it too would give 4.11 eV there, in place of 3.81. That threshold is only a convention, and a like crystal may fall on its other side.", "With the correction, the projection is 49% S p, 26% O p and 22% Zn d at the valence top, and 54% Zn s and 23% S s at the conduction bottom. Only 57% of the bottom projects on the atoms' orbitals, so much of it lies outside their spheres, which those shares don't show.", "Band gap in r²SCAN itself, by our DFT code in the ground state: 2.69 eV, indirect, from Γ to the zone-boundary point k = (0, 1, 0). Here k is in the reciprocal axes of the conventional cell."]}, "run_times": {"this_calculation": ["VASP, PBEsol-1/2 ground state and band-edge search, with the coarser runs that choose the correction (8 atoms, 60 k-points): 3.0 min on 16 vCPUs (AMD EPYC)."]}}